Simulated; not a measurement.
{"formula": "TlIn5S6", "space_group": "P2_1/m", "property": "orbital make-up of the electronic states", "method": {"name": "r²SCAN+rVV10, with Löwdin's projections of the states", "program": "our DFT code", "known_error": "In our tests on 61 crystals, our DFT code and VASP agreed within 0.05 eV on a centre and 1 point on a share nine times in ten, but another choice of orbitals often changes a share by 10 to 60% of itself, and typically moves a centre by 0.1 eV, or by 0.3 for an early metal's d and 0.7 for a metal's p."}, "notes": ["Our DFT code projects the states on free atoms' orbitals, made orthogonal by Löwdin's method, and our own script averages over energy, so counts and shares are approximate.", "A shell's centre is the mean energy of the middle 80% of its filled states, over all its element's atoms, and its marks are the means around their 10% and 90% points. Its count includes its share of the bonds, so a formally empty shell has one too.", "Energies are from the valence-band top, and states are counted down to −17 eV. A shell may have gaps between its marks, so its centre is a mean and needn't be a level. Weight in a distant band can pull a mark far out, and the centre too.", "The shares of the highest filled and the lowest empty state are means over any states that are degenerate with them. Those within 0.3 eV can differ, since a flatter band nearby can outweigh that state.", "The rest of the states lies in shells that aren't named, such as most elements' outer s, or in no orbital, as between the atoms.", "These states are calculated without spin–orbit coupling, which would split In 5p and Tl 6p.", "The remaining notes are on the crystal's structure and ground state.", "The gap in r²SCAN+rVV10 is typically 20 to 30% too narrow, by our tests."], "structure": {"cell": {"a": 8.796, "b": 3.924, "c": 17.499, "beta": 95.25}, "sites": [["Tl", "2e", 0.1185, 0.25, 0.2168], ["In", "2e", 0.1982, 0.25, 0.007], ["In", "2e", 0.3892, 0.25, 0.888], ["In", "2e", 0.4665, 0.25, 0.3838], ["In", "2e", 0.7305, 0.25, 0.3126], ["In", "2e", 0.8438, 0.25, 0.5447], ["S", "2e", 0.1938, 0.25, 0.7671], ["S", "2e", 0.3373, 0.25, 0.5071], ["S", "2e", 0.4441, 0.25, 0.1333], ["S", "2e", 0.7028, 0.25, 0.6684], ["S", "2e", 0.9074, 0.25, 0.9244], ["S", "2e", 0.966, 0.25, 0.4119]], "relaxed_in": "r²SCAN+rVV10", "starting_structure": "a calculated one from the Materials Project"}, "values": {"filled_shells": {"Tl 6s": {"electrons_per_atom": 1.9, "centre_eV": -4.3, "lower_mark_eV": -6.2, "upper_mark_eV": -1.1}, "Tl 6p": {"electrons_per_atom": 0.9, "centre_eV": null, "lower_mark_eV": null, "upper_mark_eV": -1.4}, "In 5s": {"electrons_per_atom": 1.0, "centre_eV": -5.67, "lower_mark_eV": -10.8, "upper_mark_eV": -2.1}, "In 5p": {"electrons_per_atom": 1.6, "centre_eV": null, "lower_mark_eV": null, "upper_mark_eV": -1.3}, "S 3p": {"electrons_per_atom": 4.6, "centre_eV": -2.85, "lower_mark_eV": -5.7, "upper_mark_eV": -1.1}}, "shares_within_0.3_eV_of_the_valence_band_top_percent": {"S 3p": 69, "Tl 6s": 12, "In 5p": 9, "In 5s": 6, "Tl 6p": 1, "the rest": 3}, "shares_within_0.3_eV_of_the_conduction_band_bottom_percent": {"In 5s": 43, "S 3p": 30, "Tl 6p": 7, "In 5p": 7, "the rest": 12}, "shares_of_the_highest_filled_state_percent": {"S 3p": 72, "Tl 6s": 14, "In 5p": 7, "In 5s": 4, "the rest": 2}, "shares_of_the_lowest_empty_state_percent": {"In 5s": 44, "S 3p": 30, "Tl 6p": 8, "In 5p": 6, "the rest": 12}}, "ground_state": {"method": "r²SCAN+rVV10", "program": "our DFT code", "energy_above_hull_meV_per_atom": 0, "magnetic_order": "none"}, "notes_on_the_results": {"notes": ["Part of Tl 6p lies far down, among the s bands, which pull its lower mark down to −12.9 eV, and can pull its centre too, which comes out at −4.75 eV, so neither is given as a value.", "Part of In 5p lies far down, among the s bands, which pull its lower mark down to −13.1 eV, and can pull its centre too, which comes out at −5.10 eV, so neither is given as a value."]}, "run_times": {"this_property": ["Our DFT code, r²SCAN+rVV10 single point with density of states (24 atoms, 63 k-points, 392-point k-mesh for the density of states): 90 s on 16 vCPUs (AMD EPYC)."]}}